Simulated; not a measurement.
{"formula": "CdHCl", "space_group": "P2_1/c", "property": "refractive index and optical absorption", "method": {"name": "r²SCAN by independent particles, moved to HSE06's gap, without excitons, local fields, phonons or spin–orbit coupling", "program": "dft", "known_error": "In our tests on 54 crystals with direct gaps over 1.2 eV, it missed the refractive index measured below the gap by 3% on average, while Abbe numbers were about a quarter too high, and absorption near the edge was often only half the measured."}, "notes": ["The onsets share the error of HSE06's gap. In our tests on 31 oxides and halides of Zn, Cd, Ga, In, Ge, Sn or Sb, HSE06's gap was nearly always narrower than the measured one, by 0.55 eV on average.", "The remaining notes are on the crystal's structure and ground state.", "The gap in r²SCAN is typically 20 to 30% too narrow, by our tests."], "structure": {"cell": {"a": 4.103, "b": 10.786, "c": 7.003, "beta": 125.87}, "sites": [["Cd", "4e", 0.015, 0.1226, 0.0168], ["H", "4e", 0.0773, 0.5136, 0.9943], ["Cl", "4e", 0.4802, 0.2225, 0.48]], "relaxed_in": "r²SCAN", "starting_structure": "a calculated one from the Alexandria database"}, "values": {"refractive_index_at_long_wavelengths": 2.01, "electronic_permittivity": 4.05, "refractive_index_at_589_nm": 2.13, "refractive_index_at_589_nm_by_polarisation": {"perpendicular to the ab plane": 1.98, "along a": 2.06, "along b": 2.33}, "birefringence_at_long_wavelengths": 0.23, "birefringence_at_589_nm": 0.351, "abbe_number": null, "onset_of_direct_absorption_at_1_per_μm_eV": 2.68, "onset_above_band_gap_eV": 0.21, "onset_of_direct_absorption_at_10_per_μm_eV": 3.85, "direct_absorption_at_589_nm_per_μm": 0, "efficiency_of_an_ideal_solar_cell_0.5_μm_thick_by_direct_absorption_percent": 8.0}, "ground_state": {"method": "r²SCAN", "program": "dft", "energy_above_hull_meV_per_atom": 38, "magnetic_order": "none"}, "notes_on_the_results": {"notes": ["Every transition is moved up by 0.43 eV, which makes the least direct gap 2.66 eV, as in HSE06. The band gap in HSE06 is 2.48 eV, and without phonons nothing is absorbed between the two.", "The transition across r²SCAN's least direct gap, at Γ, is allowed: its Kane energy 2|p|²/m is 2.68 eV, as a mean over polarisations.", "Some polarisation reaches 1 per μm at 2.66 eV, and at 3.87 eV all of them do, a spread of 1.21 eV. The first polarisation lies along b and the last perpendicular to the bc plane, 90° apart.", "Up to 10 eV, the mean ε₂, smoothed by 0.1 eV, has peaks of 7.2 at 4.7 eV, 4.0 at 5.6 eV, 3.6 at 7.6 eV and 3.1 at 9.0 eV.", "The mean index rises by 0.1269 from 656 to 486 nm, for an Abbe number of 8.9, which doesn't count, since the crystal absorbs at or near those wavelengths.", "Sunlight (AM1.5G) offers 6.5 mA/cm² above the band gap of 2.48 eV, of which a film 500 nm thick on a mirror, with no reflection at its front, absorbs 4.0 by direct transitions. With only the radiative loss of a perfect absorber with that gap, a film's efficiency would be 8.0%."]}, "run_times": {"this_property": ["HSE06 single point with band energies (12 atoms, 48 k-points, bands at 3 k-points): 18 s on 16 vCPUs (Intel Xeon).", "r²SCAN single point with independent-particle optics (12 atoms, 64 k-points, 105 bands, k·p interpolation between the k-points): 50 s on 4 vCPUs (Intel Xeon).", "r²SCAN single point with independent-particle optics (12 atoms, 64 k-points, 1 k-point for the optics, 20 empty bands): 17 s on 4 vCPUs (Intel Xeon).", "Together these used 9.3 vCPU-minutes."]}}